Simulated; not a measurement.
{"subject": "Diffusion of Sb in place of Si, with one Si vacancy, along the Σ5 (210)[001] symmetric tilt boundary of NiSi2 (fluorite)", "series": ["Vacancies, alone or with a guest, diffusing along the Σ5 (210)[001] symmetric tilt boundary of NiSi2 (fluorite), in which the moving element changes", "Diffusion of Sb in place of Si, with one Si vacancy, along grain boundaries of NiSi2 (fluorite), in which the boundary changes"], "method": "Plane-wave PAW r²SCAN in our DFT code, at a cutoff of 480 eV, with no spin–orbit coupling, zero-point energy, tunnelling or entropy. The periodic cell has 252 sites and one defect, 10.8 Å from its images. Its size is fixed, as are the atoms at its second boundary, 12.9 Å away. The perfect crystal's cell has 96 sites, and meshes that are about as dense. A learned potential proposed the defect's forms and the hops between them, some of several atoms at once, within about 4.5 Å of the boundary. An optimiser of ours then relaxed on r²SCAN's forces the forms that might be lowest, and the forms and saddles of the lowest routes, aiming at 0.03 eV/Å, on 3 k-points and with a Gaussian smearing of 0.25 eV. Those runs had no spin. It passed by those of the host's hops that the potential, corrected by the case's DFT results, put about 0.3 eV or more under their route's top. Hops in which atoms pass from site to site in a ring round the cell, or that take an antisite about half its width from the rest of the defect, were left out. Each relaxed hop was traced from end to end, in steps that move no atom by more than about 1 Å, so a short one may have no points but its ends and its top. No frequencies were calculated. Each energy is a single point on 19 k-points, with a search for lower electronic states, extrapolated from a smearing of 0.15 eV. There the program solves a few k-points and interpolates to the rest, and the search's trials take a coarser mesh. The other methods are such single points on r²SCAN's deciding structures, on 19 k-points, scaled to their own volume of NiSi2: PBEsol (360 eV, lengths × 1.0007) and RPBE (360 eV, lengths × 1.0174). Lengths, charges and moments are r²SCAN's. A route is a chain of hops that carries Sb on without end, at least partly along the named direction, and its migration barrier is its highest point over that defect's lowest form. A guest and its vacancy or extra atom travel together, within about half the cell's width, so routes on which they part are left out. Of the host's atoms only Si was sent from site to site, so forms and routes with antisites weren't sought, though any that turned up count. They could raise or lower the barrier. Each migration barrier counts from the lowest state in its own cell, so where the boundary binds the mover it can have a higher one than the crystal and still carry more.", "known_errors": "In random cases without a gap, a second search, twice as hard and on another potential, changed the easiest direction's value by 0.03 eV on average (2% of the mean value), and by over 0.1 eV in 4 of 32, and the other direction's by 0.02 eV on average (1% of the mean value), and by over 0.1 eV in 3 of 32. In tests, mostly of metals' grain boundaries, a new search in a cell of about twice the area changed the easiest direction's value by 0.15 eV on average (8% of the mean value), and by over 0.1 eV in 7 of 12, and the other direction's by 0.13 eV on average (6% of the mean value), and by over 0.1 eV in 3 of 11. One ordered boundary or interface at 0 K isn't a real one, which is more disordered and has many routes. ", "lab_check": "Too few measurements could be compared to pass or fail our migration barriers in conducting compounds. The mean error of r²SCAN was 1.56 eV for 3 loosely measured activation energies of guests in films of TiN (205% of their size, with all of ours too high). Such measurements disagree widely, and a film may have open gaps between its grains.", "clean_boundary": {"method": "r²SCAN", "crystal": "fluorite", "sigma": 5, "disorientation_deg": 36.87, "energy_J_m2": 0.953, "excess_volume_A": 0.22, "roomiest_hole_radius_A": 2.45, "roomiest_hole_radius_in_the_bulk_A": 2.33, "repeat_in_coincidence_cells": 2, "found_by": "A search of 6,243 trials on interatomic potentials, ranked by the learned PET-MAD, varied the grains' slide, the boundary's number of atoms and its repeat, at the crystal's composition. r²SCAN relaxed the lowest candidates, and this is the lowest of those that ended soundly, or the simplest that ties with it. Another form lies within 3% of its energy.", "parted_faces": "That work of separation is to the faces that its cut leaves. "}, "in_the_perfect_crystal": [{"defect": "Sb in place of Si, with one Si vacancy", "searched": {"PET-MAD": {"starts": 101, "forms": 7, "paths": 9}, "r²SCAN": {"forms": 2, "paths": 2}}, "forms": [{"form": "A", "Sb": {"neighbours_A": {"Ni": [2.42, 2.42, 2.53, 2.53], "Si": [2.8, 2.8, 2.8, 2.8, 3.0]}, "next_atom_beyond_those_A": 3.59, "Voronoi_volume_A3": 17.7, "from_the_nearest_Si_site_A": 0.26, "Bader_charge_e": 0.34}, "emptiest_Si_site_before_it_was_emptied": {"neighbours_A": {"Ni": [2.33, 2.33, 2.33, 2.33], "Si": [2.69, 2.69, 2.69, 2.69, 2.69, 2.69]}, "next_atom_beyond_those_A": 3.81, "Voronoi_volume_A3": 14.0}, "nearest_atom_to_that_site_now_A": 2.41, "Sb_to_that_A": 2.43, "over_the_lowest_form_eV": {"r²SCAN": 0.0}}, {"form": "B", "Sb": {"neighbours_A": {"Ni": [2.42, 2.46, 2.46, 2.47], "Si": [2.79, 2.79, 2.79, 2.8, 2.8, 2.8]}, "next_atom_beyond_those_A": 3.82, "Voronoi_volume_A3": 15.9, "from_the_nearest_Si_site_A": 0.02, "Bader_charge_e": 0.3}, "emptiest_Si_site_before_it_was_emptied": {"neighbours_A": {"Ni": [2.33, 2.33, 2.33, 2.33], "Si": [2.69, 2.69, 2.69, 2.69, 2.69, 2.69]}, "next_atom_beyond_those_A": 3.81, "Voronoi_volume_A3": 14.0}, "nearest_atom_to_that_site_now_A": 2.41, "Sb_to_that_A": 3.79, "over_the_lowest_form_eV": {"r²SCAN": 0.73}}], "main_hops": [{"hop": 1, "between_forms": ["A", "A"], "atoms_that_move_A": [["Sb", 2.17]], "Sb_at_the_top": {"neighbours_A": {"Ni": [2.33, 2.33]}, "next_atom_beyond_those_A": 2.9, "Voronoi_volume_A3": 18.9, "Bader_charge_e": 0.47}, "top_over_its_two_ends_eV": {"r²SCAN": [1.2, 1.2]}, "top_over_the_lowest_form_eV": {"r²SCAN": 1.2}}, {"hop": 2, "between_forms": ["A", "B"], "atoms_that_move_A": [["Si", 2.52]], "Si_at_the_top": {"neighbours_A": {"Ni": [2.15, 2.17]}, "next_atom_beyond_those_A": 2.7, "Voronoi_volume_A3": 17.3, "Bader_charge_e": 0.57}, "top_over_its_two_ends_eV": {"r²SCAN": [1.58, 0.85]}, "top_over_the_lowest_form_eV": {"r²SCAN": 1.58}}], "lowest_route_in_any_direction": {"hops_in_a_repeat": 6, "repeat_A": 3.8, "highest_hop": 2, "migration_barrier_eV": {"r²SCAN": 1.58, "PBEsol": 1.43, "RPBE": 1.36}}}], "at_the_boundary": [{"defect": "Sb in place of Si, with one Si vacancy", "searched": {"PET-MAD": {"starts": 668, "forms": 427, "paths": 522}, "r²SCAN": {"forms": 56, "paths": 42, "further_tops_looked_at": 23}}, "forms": [{"form": "A", "Sb": {"height_A": 1.63, "neighbours_A": {"Ni": [2.59, 2.61, 2.64, 2.65]}, "next_atom_beyond_those_A": 2.97, "Voronoi_volume_A3": 21.3, "from_the_nearest_Si_site_A": 0.4, "Bader_charge_e": 0.27}, "emptiest_Si_site_before_it_was_emptied": {"height_A": 1.95, "neighbours_A": {"Ni": [2.25, 2.34, 2.37, 2.67], "Si": [2.47, 2.52, 2.74, 2.75, 2.83, 2.83]}, "next_atom_beyond_those_A": 3.53, "Voronoi_volume_A3": 14.2}, "nearest_atom_to_that_site_now_A": 2.31, "Sb_to_that_A": 2.31, "host_atoms_well_off_their_sites": 2, "over_the_lowest_form_eV": {"r²SCAN": 0.0}}, {"form": "B", "Sb": {"height_A": 1.8, "neighbours_A": {"Ni": [2.51, 2.57, 2.68, 2.7], "Si": [2.78, 2.83, 2.85]}, "next_atom_beyond_those_A": 3.16, "Voronoi_volume_A3": 19.7, "from_the_nearest_Si_site_A": 0.44, "Bader_charge_e": 0.26}, "emptiest_Si_site_before_it_was_emptied": {"height_A": 1.95, "neighbours_A": {"Ni": [2.25, 2.34, 2.37, 2.67], "Si": [2.47, 2.52, 2.74, 2.75, 2.83, 2.83]}, "next_atom_beyond_those_A": 3.53, "Voronoi_volume_A3": 14.2}, "nearest_atom_to_that_site_now_A": 2.23, "Sb_to_that_A": 2.23, "host_atoms_well_off_their_sites": 1, "over_the_lowest_form_eV": {"r²SCAN": 0.71}}, {"form": "C", "Sb": {"height_A": 1.08, "neighbours_A": {"Ni": [2.54, 2.57, 2.58], "Si": [2.61, 2.66, 2.86, 2.94, 3.12, 3.13]}, "next_atom_beyond_those_A": 3.42, "Voronoi_volume_A3": 18.0, "from_the_nearest_Si_site_A": 0.6, "Bader_charge_e": 0.15}, "emptiest_Si_site_before_it_was_emptied": {"height_A": 1.98, "neighbours_A": {"Ni": [2.32, 2.32, 2.36, 2.48], "Si": [2.53, 2.55, 2.63, 2.71, 2.75, 2.83]}, "next_atom_beyond_those_A": 3.64, "Voronoi_volume_A3": 13.9}, "nearest_atom_to_that_site_now_A": 2.33, "Sb_to_that_A": 4.03, "over_the_lowest_form_eV": {"r²SCAN": 1.56}}, {"form": "D", "Sb": {"height_A": 1.02, "neighbours_A": {"Ni": [2.52, 2.59, 2.62], "Si": [2.56, 2.61]}, "next_atom_beyond_those_A": 2.94, "Voronoi_volume_A3": 18.5, "from_the_nearest_Si_site_A": 0.5, "Bader_charge_e": 0.1}, "emptiest_Si_site_before_it_was_emptied": {"height_A": 0.91, "neighbours_A": {"Ni": [2.27, 2.33, 2.38, 2.39], "Si": [2.48, 2.53, 2.73]}, "next_atom_beyond_those_A": 3.04, "Voronoi_volume_A3": 15.2}, "nearest_atom_to_that_site_now_A": 2.31, "Sb_to_that_A": 3.44, "over_the_lowest_form_eV": {"r²SCAN": 1.84}}, {"form": "E", "Sb": {"height_A": 1.07, "neighbours_A": {"Ni": [2.43, 2.59, 2.74], "Si": [2.58, 2.63, 2.63, 3.0, 3.07]}, "next_atom_beyond_those_A": 3.17, "Voronoi_volume_A3": 18.2, "from_the_nearest_Si_site_A": 1.81, "Bader_charge_e": 0.09}, "emptiest_Si_site_before_it_was_emptied": {"height_A": 1.95, "neighbours_A": {"Ni": [2.25, 2.34, 2.37, 2.67], "Si": [2.47, 2.52, 2.74, 2.75, 2.83, 2.83]}, "next_atom_beyond_those_A": 3.53, "Voronoi_volume_A3": 14.2}, "nearest_atom_to_that_site_now_A": 1.97, "Sb_to_that_A": 3.06, "host_atoms_well_off_their_sites": 2, "over_the_lowest_form_eV": {"r²SCAN": 1.95}}], "main_hops": [{"hop": 1, "between_forms": ["B", "E"], "atoms_that_move_A": [["Si", 1.95], ["Sb", 1.52]], "Sb_at_the_top": {"height_A": 1.16, "neighbours_A": {"Ni": [2.44, 2.61], "Si": [2.57, 2.6, 2.65]}, "next_atom_beyond_those_A": 2.97, "Voronoi_volume_A3": 19.0, "Bader_charge_e": 0.1}, "top_over_its_two_ends_eV": {"r²SCAN": [1.56, 0.31]}, "top_over_the_lowest_form_eV": {"r²SCAN": 2.27}}, {"hop": 2, "between_forms": ["D", "one that isn't listed"], "atoms_that_move_A": [["Si", 2.18]], "Si_at_the_top": {"height_A": 0.75, "neighbours_A": {"Ni": [2.23, 2.34, 2.42], "Si": [2.66]}, "next_atom_beyond_those_A": 2.88, "Voronoi_volume_A3": 17.4, "Bader_charge_e": 0.36}, "top_over_the_lowest_form_eV": {"r²SCAN": 2.28}}, {"hop": 3, "between_forms": ["one that isn't listed", "one that isn't listed"], "atoms_that_move_A": [["Si", 2.34], ["Si", 2.12]], "Si_at_the_top": {"height_A": 1.03, "neighbours_A": {"Ni": [2.34, 2.35, 2.82], "Si": [2.44, 2.58, 2.6, 2.71]}, "next_atom_beyond_those_A": 3.04, "Voronoi_volume_A3": 15.6, "Bader_charge_e": 0.25}, "top_over_the_lowest_form_eV": {"r²SCAN": 2.28}}, {"hop": 4, "between_forms": ["C", "D"], "atoms_that_move_A": [["Si", 2.12]], "Si_at_the_top": {"height_A": 1.25, "neighbours_A": {"Ni": [2.25, 2.3]}, "next_atom_beyond_those_A": 2.61, "Voronoi_volume_A3": 19.1, "Bader_charge_e": 0.33}, "top_over_its_two_ends_eV": {"r²SCAN": [0.75, 0.48]}, "top_over_the_lowest_form_eV": {"r²SCAN": 2.31}}], "lowest_route_along_[001]": {"hops_in_a_repeat": 28, "repeat_A": {"[001]": 2.69, "[1-20]": 6.02}, "highest_hop": 4, "migration_barrier_eV": {"r²SCAN": 2.31, "PBEsol": 2.14, "RPBE": 2.05}}, "lowest_route_along_[1-20]": {"hops_in_a_repeat": 28, "repeat_A": {"[001]": 2.69, "[1-20]": 6.02}, "highest_hop": 4, "migration_barrier_eV": {"r²SCAN": 2.31, "PBEsol": 2.14, "RPBE": 2.05}}}], "result": {"in the perfect crystal": {"migration_barrier_eV": {"r²SCAN": 1.58, "PBEsol": 1.43, "RPBE": 1.36}}, "along [001]": {"migration_barrier_eV": {"r²SCAN": 2.31, "PBEsol": 2.14, "RPBE": 2.05}}, "along [1-20]": {"migration_barrier_eV": {"r²SCAN": 2.31, "PBEsol": 2.14, "RPBE": 2.05}}, "segregation_energy_eV_negative_if_bound": {"r²SCAN": -1.57, "PBEsol": -1.47, "RPBE": -1.5}, "easiest_top_over_the_lowest_state_in_the_perfect_crystal_eV": {"r²SCAN": 0.74, "PBEsol": 0.68, "RPBE": 0.56}, "easiest_direction_less_the_perfect_crystal_eV": {"r²SCAN": 0.73, "PBEsol": 0.71, "RPBE": 0.69}, "agreement": "The methods agree on the sign. In r²SCAN, PBEsol and RPBE the migration barrier is higher along the boundary. They span 0.04 eV, or 5% of the largest.", "with_the_segregation_energy_counted": {"about": "That difference plus the segregation energy is the change in the activation energy of the flux that this defect carries, while it's dilute and in equilibrium with the perfect crystal. A strongly bound one soon fills its sites, and then gains less. Another defect may carry more.", "easiest_direction_less_the_perfect_crystal_eV": {"r²SCAN": -0.85, "PBEsol": -0.76, "RPBE": -0.81}, "agreement": "The methods agree on the sign. In r²SCAN, PBEsol and RPBE that flux has a lower activation energy along the boundary. They span 0.09 eV, or 11% of the largest."}, "second_code": "On the same structures and the relaxations' k-points, r²SCAN gives the easiest route a migration barrier of 2.32 eV in our DFT code and 2.32 eV in VASP, 0% apart.", "log10_rates": {"about": "The common logarithm of (kT/h) exp(−E/kT), per second, with that migration barrier as E. The prefactor is assumed, and entropies and correlation are left out, so it may be off by a few powers of ten. It's for a defect that is already there.", "at_100_C": {"easiest direction": {"r²SCAN": -18.3, "PBEsol": -16.0, "RPBE": -14.8, "spread": 3.5}, "perfect crystal": {"r²SCAN": -8.4, "PBEsol": -6.4, "RPBE": -5.5, "spread": 2.9}}, "at_400_C": {"easiest direction": {"r²SCAN": -4.1, "PBEsol": -2.9, "RPBE": -2.2, "spread": 1.9}, "perfect crystal": {"r²SCAN": 1.3, "PBEsol": 2.4, "RPBE": 3.0, "spread": 1.7}}}}, "structures": {"of": "Sb in place of Si, with one Si vacancy, at the boundary, relaxed in r²SCAN", "cell_A": [[10.7722, 0.0, 0.0], [5.3861, 12.0437, 0.0], [0.0, 0.0, 25.7388]], "boundary_at_z_A": 12.87, "symbols": "Ni Ni Ni Ni Ni Ni Ni Ni Ni Ni Ni Ni Ni Ni Si Si Si Si Si Si Si Si Si Si Si Si Si Si Si Si Si Si Si Si Si Si Si Si Si Si Si Si Ni Ni Ni Ni Ni Ni Ni Ni Ni Ni Ni Ni Ni Ni Ni Ni Ni Ni Ni Ni Ni Ni Ni Ni Ni Ni Ni Ni Ni Ni Ni Ni Ni Ni Ni Ni Ni Ni Ni Ni Ni Ni Ni Ni Ni Ni Ni Ni Ni Ni Ni Ni Ni Ni Ni Ni Ni Ni Ni Ni Ni Ni Ni Ni Ni Ni Ni Ni Ni Ni Si Si Si Si Si Si Si Si Si Si Si Si Si Si Si Si Si Si Si Si Si Si Si Si Si Si Si Si Si Si Si Si Si Si Si Si Si Si Si Si Si Si Si Si Si Si Si Si Si Si Si Si Si Si Si Si Si Si Si Si Si Si Si Si Si Si Si Si Si Si Si Si Si Si Si Si Si Si Si Si Si Si Si Si Si Si Si Si Si Si Si Si Si Si Si Si Si Si Si Si Si Si Si Si Si Si Si Si Si Si Si Si Si Si Si Si Si Si Si Si Si Si Si Si Si Si Si Si Si Si Si Si Si Si Si Si Si Si Sb", "lowest_form_A": [[2.7, 5.97, 0.09], [7.93, 6.08, 0.41], [4.0, 7.81, 1.36], [-0.06, 3.63, 1.92], [2.58, 9.78, 1.99], [2.78, 9.78, 24.13], [-0.1, 3.77, 24.14], [10.78, 11.99, 0.09], [16.01, 12.1, 0.41], [12.08, 13.83, 1.36], [8.02, 9.65, 1.92], [10.65, 15.8, 1.99], [10.86, 15.8, 24.13], [7.97, 9.79, 24.14], [1.38, 4.05, 0.1], [4.01, 4.06, 0.12], [-1.51, 4.12, 0.16], [4.1, 9.95, 0.28], [1.2, 1.73, 1.26], [6.46, 7.84, 1.29], [1.62, 7.74, 1.3], [3.99, 5.5, 23.76], [6.82, 5.53, 23.78], [1.36, 5.6, 23.8], [-1.44, 5.64, 23.81], [6.92, 7.82, 24.72], [3.88, 7.79, 24.83], [2.76, 2.06, 25.24], [9.46, 10.07, 0.1], [12.09, 10.08, 0.12], [6.57, 10.14, 0.16], [12.18, 15.97, 0.28], [9.27, 7.75, 1.26], [14.54, 13.86, 1.29], [9.7, 13.76, 1.3], [12.07, 11.52, 23.76], [14.9, 11.56, 23.78], [9.44, 11.62, 23.8], [6.64, 11.66, 23.81], [15.0, 13.84, 24.72], [11.96, 13.81, 24.83], [10.84, 8.08, 25.24], [0.0, 7.23, 3.01], [5.46, 7.24, 3.22], [2.65, 4.86, 4.14], [5.41, 10.87, 4.18], [2.68, 8.4, 5.46], [0.07, 2.38, 5.51], [0.0, 5.98, 6.62], [5.39, 5.95, 6.64], [5.37, 9.61, 7.72], [2.73, 3.59, 7.76], [0.03, 1.08, 9.04], [2.7, 7.12, 9.01], [0.06, 4.69, 10.2], [5.38, 4.73, 10.27], [2.61, 2.22, 11.27], [5.25, 8.44, 11.26], [2.68, 5.95, 12.91], [-2.43, 5.96, 13.45], [1.38, 4.18, 14.24], [5.35, 8.43, 14.87], [2.81, 2.19, 14.86], [5.36, 4.8, 15.9], [-0.05, 4.77, 16.12], [2.72, 7.14, 17.08], [-0.01, 1.16, 17.07], [2.7, 3.62, 18.38], [5.33, 9.65, 18.4], [5.38, 6.04, 19.52], [-0.01, 6.06, 19.57], [-0.03, 2.44, 20.63], [2.68, 8.44, 20.66], [5.38, 10.95, 21.91], [2.68, 4.9, 21.95], [5.38, 7.29, 23.11], [-0.04, 7.33, 23.14], [8.08, 13.25, 3.02], [13.54, 13.27, 3.21], [10.74, 10.89, 4.13], [13.49, 16.88, 4.19], [10.76, 14.42, 5.47], [8.14, 8.41, 5.48], [8.1, 12.0, 6.65], [13.45, 12.01, 6.64], [13.48, 15.6, 7.75], [10.8, 9.62, 7.76], [8.06, 7.18, 8.94], [10.76, 13.16, 9.08], [8.1, 10.73, 10.26], [13.49, 10.81, 10.21], [10.93, 8.44, 11.28], [13.55, 14.34, 11.26], [10.8, 12.03, 12.92], [5.42, 12.05, 13.25], [9.44, 10.12, 14.24], [13.49, 14.44, 14.81], [10.98, 8.25, 14.92], [13.44, 10.86, 15.89], [7.99, 10.79, 16.08], [10.78, 13.19, 17.02], [8.07, 7.2, 17.11], [10.78, 9.65, 18.37], [13.4, 15.67, 18.37], [13.44, 12.06, 19.51], [8.08, 12.08, 19.55], [8.06, 8.47, 20.65], [10.76, 14.45, 20.65], [13.46, 16.96, 21.91], [10.76, 10.92, 21.96], [13.46, 13.31, 23.11], [8.04, 13.35, 23.14], [3.98, 5.64, 2.29], [1.36, 5.44, 2.3], [-1.4, 5.47, 2.36], [6.72, 5.47, 2.42], [4.03, 9.01, 3.58], [1.34, 3.01, 3.65], [4.0, 3.03, 3.69], [-1.32, 3.02, 3.74], [1.32, 6.62, 4.82], [-1.32, 6.61, 4.83], [4.03, 6.59, 4.85], [6.78, 6.6, 4.89], [4.03, 4.21, 5.97], [4.03, 10.22, 5.95], [1.38, 4.22, 6.0], [-1.33, 4.2, 6.02], [6.72, 7.78, 7.22], [1.39, 1.75, 7.27], [4.04, 7.75, 7.22], [1.34, 7.76, 7.24], [-1.34, 5.4, 8.49], [1.34, 5.36, 8.42], [6.74, 5.35, 8.46], [4.09, 5.35, 8.48], [6.72, 8.94, 9.55], [1.37, 2.95, 9.55], [4.01, 8.96, 9.5], [1.4, 8.97, 9.51], [1.35, 6.52, 10.86], [3.98, 6.46, 10.93], [-1.52, 4.37, 11.8], [1.44, 4.21, 11.95], [1.35, 10.25, 11.94], [3.97, 7.91, 13.06], [1.49, 7.95, 13.07], [6.61, 10.19, 11.91], [1.29, 2.05, 13.15], [4.14, 10.28, 14.27], [-1.08, 4.21, 14.18], [3.75, 4.27, 14.21], [1.44, 6.34, 15.2], [4.04, 6.57, 15.24], [6.81, 6.66, 15.17], [-1.3, 6.59, 15.37], [1.38, 2.99, 16.48], [4.01, 9.02, 16.6], [1.41, 9.0, 16.64], [6.7, 8.98, 16.62], [4.07, 5.39, 17.73], [6.7, 5.43, 17.68], [1.35, 5.41, 17.78], [-1.38, 5.43, 17.79], [1.35, 7.81, 18.89], [1.34, 1.82, 18.87], [4.02, 7.8, 18.9], [6.71, 7.83, 18.9], [-1.37, 4.27, 20.12], [4.01, 10.28, 20.16], [1.34, 4.26, 20.16], [4.03, 4.24, 20.17], [6.72, 6.68, 21.31], [4.04, 6.66, 21.32], [-1.35, 6.72, 21.35], [1.31, 6.69, 21.38], [-1.37, 3.09, 22.41], [4.05, 9.08, 22.43], [1.3, 3.08, 22.51], [4.04, 3.04, 22.51], [12.06, 11.66, 2.28], [9.44, 11.47, 2.3], [6.68, 11.5, 2.35], [14.8, 11.5, 2.41], [12.1, 15.04, 3.6], [9.42, 9.03, 3.64], [12.08, 9.05, 3.68], [6.75, 9.04, 3.72], [9.4, 12.64, 4.83], [6.77, 12.63, 4.84], [12.11, 12.63, 4.85], [14.85, 12.63, 4.89], [12.1, 10.24, 5.96], [12.13, 16.23, 5.99], [9.46, 10.24, 5.99], [6.75, 10.22, 5.99], [14.84, 13.79, 7.25], [9.46, 7.78, 7.26], [12.1, 13.81, 7.27], [9.44, 13.8, 7.28], [6.77, 11.35, 8.43], [9.42, 11.36, 8.46], [14.81, 11.38, 8.39], [12.13, 11.4, 8.42], [14.85, 15.01, 9.53], [9.45, 8.88, 9.61], [12.14, 15.04, 9.62], [9.41, 15.02, 9.64], [9.45, 12.54, 10.89], [6.66, 12.49, 10.95], [12.1, 12.59, 10.87], [14.88, 12.56, 10.86], [4.08, 10.29, 11.93], [9.52, 10.16, 12.0], [10.66, 16.01, 12.38], [12.08, 14.04, 13.0], [9.48, 13.97, 13.01], [14.93, 14.08, 13.03], [9.56, 7.94, 13.13], [12.25, 16.38, 14.15], [6.92, 10.08, 14.2], [11.86, 10.28, 14.3], [9.49, 12.34, 15.14], [12.09, 12.63, 15.2], [14.86, 12.62, 15.24], [6.72, 12.52, 15.26], [9.45, 9.02, 16.47], [12.1, 15.06, 16.53], [9.44, 15.02, 16.57], [14.79, 15.04, 16.61], [12.12, 11.44, 17.72], [14.78, 11.45, 17.71], [9.41, 11.44, 17.74], [6.7, 11.44, 17.77], [9.44, 13.83, 18.86], [9.42, 7.85, 18.89], [12.08, 13.83, 18.87], [14.79, 13.86, 18.88], [6.72, 10.3, 20.13], [12.1, 16.3, 20.14], [9.42, 10.28, 20.16], [12.1, 10.27, 20.17], [14.78, 12.7, 21.3], [12.11, 12.68, 21.31], [6.73, 12.74, 21.34], [9.39, 12.71, 21.37], [6.7, 9.12, 22.42], [12.13, 15.1, 22.43], [9.39, 9.11, 22.52], [12.12, 9.07, 22.52], [7.06, 6.53, 11.24]], "top_of_the_easiest_route_A": [[2.7, 5.97, 0.09], [7.93, 6.08, 0.41], [4.0, 7.81, 1.36], [-0.06, 3.63, 1.92], [2.58, 9.78, 1.99], [2.78, 9.78, 24.13], [-0.1, 3.77, 24.14], [10.78, 11.99, 0.09], [16.01, 12.1, 0.41], [12.08, 13.83, 1.36], [8.02, 9.65, 1.92], [10.65, 15.8, 1.99], [10.86, 15.8, 24.13], [7.97, 9.79, 24.14], [1.38, 4.05, 0.1], [4.01, 4.06, 0.12], [-1.51, 4.12, 0.16], [4.1, 9.95, 0.28], [1.2, 1.73, 1.26], [6.46, 7.84, 1.29], [1.62, 7.74, 1.3], [3.99, 5.5, 23.76], [6.82, 5.53, 23.78], [1.36, 5.6, 23.8], [-1.44, 5.64, 23.81], [6.92, 7.82, 24.72], [3.88, 7.79, 24.83], [2.76, 2.06, 25.24], [9.46, 10.07, 0.1], [12.09, 10.08, 0.12], [6.57, 10.14, 0.16], [12.18, 15.97, 0.28], [9.27, 7.75, 1.26], [14.54, 13.86, 1.29], [9.7, 13.76, 1.3], [12.07, 11.52, 23.76], [14.9, 11.56, 23.78], [9.44, 11.62, 23.8], [6.64, 11.66, 23.81], [15.0, 13.84, 24.72], [11.96, 13.81, 24.83], [10.84, 8.08, 25.24], [0.01, 7.23, 2.99], [5.45, 7.23, 3.21], [2.65, 4.85, 4.13], [5.4, 10.85, 4.19], [2.68, 8.39, 5.47], [0.06, 2.36, 5.5], [0.02, 5.97, 6.57], [5.37, 5.93, 6.64], [5.4, 9.57, 7.73], [2.7, 3.57, 7.75], [0.02, 1.03, 9.04], [2.72, 7.14, 9.01], [-0.0, 4.73, 10.11], [5.38, 4.67, 10.24], [2.67, 2.11, 11.24], [5.52, 8.15, 11.24], [2.81, 6.19, 13.35], [-2.6, 6.11, 13.79], [1.36, 4.29, 14.18], [5.44, 8.47, 14.86], [2.77, 2.25, 14.83], [5.34, 4.79, 15.96], [0.0, 4.8, 16.17], [2.75, 7.2, 17.1], [-0.03, 1.17, 17.05], [2.71, 3.62, 18.38], [5.33, 9.67, 18.4], [5.37, 6.05, 19.54], [0.01, 6.08, 19.57], [-0.03, 2.44, 20.63], [2.68, 8.45, 20.67], [5.38, 10.96, 21.9], [2.68, 4.9, 21.96], [5.38, 7.29, 23.12], [-0.04, 7.33, 23.14], [8.08, 13.24, 3.01], [13.54, 13.25, 3.22], [10.74, 10.88, 4.14], [13.48, 16.87, 4.18], [10.75, 14.4, 5.48], [8.13, 8.41, 5.43], [8.09, 11.99, 6.63], [13.46, 11.97, 6.67], [13.48, 15.58, 7.74], [10.78, 9.6, 7.74], [8.07, 7.14, 8.83], [10.79, 13.09, 9.07], [8.07, 10.73, 10.24], [13.52, 10.72, 10.27], [10.63, 8.31, 11.27], [13.55, 14.23, 11.28], [10.78, 12.05, 13.01], [5.58, 11.86, 13.2], [9.45, 10.22, 14.25], [13.55, 14.46, 14.74], [10.94, 8.31, 14.91], [13.47, 10.87, 15.89], [8.01, 10.85, 16.1], [10.81, 13.21, 16.98], [8.06, 7.23, 17.18], [10.79, 9.67, 18.37], [13.42, 15.68, 18.37], [13.44, 12.08, 19.51], [8.09, 12.1, 19.54], [8.06, 8.49, 20.67], [10.77, 14.46, 20.65], [13.46, 16.97, 21.9], [10.76, 10.93, 21.95], [13.46, 13.31, 23.12], [8.04, 13.35, 23.14], [3.98, 5.64, 2.28], [1.37, 5.44, 2.3], [-1.4, 5.47, 2.35], [6.72, 5.47, 2.41], [4.02, 9.01, 3.59], [1.33, 3.0, 3.65], [4.01, 3.02, 3.68], [-1.32, 3.0, 3.73], [1.34, 6.62, 4.8], [-1.32, 6.6, 4.8], [4.02, 6.58, 4.86], [6.76, 6.58, 4.88], [4.01, 4.19, 5.97], [4.03, 10.19, 5.99], [1.38, 4.2, 6.0], [-1.33, 4.17, 5.98], [6.7, 7.76, 7.14], [1.37, 1.74, 7.29], [4.04, 7.75, 7.25], [1.36, 7.76, 7.28], [-1.32, 5.33, 8.32], [1.37, 5.37, 8.42], [6.71, 5.29, 8.41], [4.04, 5.33, 8.48], [6.74, 8.91, 9.49], [1.35, 2.94, 9.62], [4.07, 8.91, 9.65], [1.35, 8.93, 9.66], [-1.23, 6.63, 10.47], [3.89, 6.35, 10.94], [6.85, 6.39, 10.68], [1.48, 5.64, 11.62], [2.6, 9.9, 12.34], [4.09, 8.0, 12.99], [1.33, 7.91, 12.95], [6.83, 7.87, 13.08], [1.25, 2.26, 13.03], [4.16, 10.3, 14.13], [-1.05, 4.25, 14.25], [3.76, 4.28, 14.21], [1.42, 6.44, 15.27], [4.07, 6.63, 15.28], [6.7, 6.62, 15.42], [-1.24, 6.61, 15.49], [1.38, 3.0, 16.48], [4.04, 9.06, 16.55], [1.42, 9.04, 16.6], [6.73, 9.05, 16.65], [4.04, 5.41, 17.75], [6.71, 5.43, 17.75], [1.4, 5.44, 17.8], [-1.37, 5.44, 17.81], [1.36, 7.84, 18.9], [1.33, 1.83, 18.86], [4.03, 7.84, 18.92], [6.7, 7.86, 18.94], [-1.36, 4.28, 20.13], [4.0, 10.3, 20.15], [1.35, 4.26, 20.16], [4.03, 4.24, 20.18], [6.72, 6.69, 21.32], [4.03, 6.66, 21.32], [-1.34, 6.72, 21.35], [1.32, 6.7, 21.39], [-1.38, 3.09, 22.41], [4.06, 9.09, 22.44], [1.3, 3.08, 22.51], [4.05, 3.05, 22.51], [12.06, 11.66, 2.28], [9.44, 11.46, 2.3], [6.68, 11.49, 2.36], [14.8, 11.49, 2.42], [12.1, 15.02, 3.59], [9.43, 9.03, 3.62], [12.08, 9.04, 3.68], [6.74, 9.04, 3.7], [9.4, 12.63, 4.82], [6.76, 12.62, 4.84], [12.11, 12.61, 4.87], [14.84, 12.61, 4.9], [12.11, 10.22, 5.98], [12.12, 16.2, 5.97], [9.45, 10.23, 5.98], [6.76, 10.21, 5.99], [14.84, 13.75, 7.26], [9.48, 7.78, 7.16], [12.11, 13.76, 7.27], [9.44, 13.78, 7.28], [6.76, 11.34, 8.42], [9.42, 11.37, 8.42], [14.81, 11.31, 8.46], [12.17, 11.31, 8.5], [14.86, 14.9, 9.53], [9.42, 8.99, 9.51], [12.13, 14.92, 9.61], [9.4, 14.96, 9.61], [9.53, 12.47, 10.91], [6.62, 12.48, 10.96], [12.1, 12.43, 10.95], [14.91, 12.4, 10.95], [6.58, 10.12, 11.84], [9.54, 10.23, 11.99], [10.63, 15.99, 12.37], [12.04, 14.0, 12.98], [9.46, 13.96, 13.0], [15.04, 13.89, 13.02], [9.42, 8.06, 13.21], [12.18, 16.36, 14.21], [7.05, 10.16, 14.16], [11.88, 10.29, 14.17], [9.47, 12.42, 15.15], [12.11, 12.63, 15.15], [14.89, 12.59, 15.18], [6.72, 12.59, 15.22], [9.44, 9.06, 16.49], [12.14, 15.05, 16.51], [9.42, 15.02, 16.56], [14.8, 15.06, 16.59], [12.13, 11.45, 17.7], [14.78, 11.46, 17.71], [9.44, 11.47, 17.75], [6.7, 11.48, 17.77], [9.46, 13.84, 18.86], [9.44, 7.88, 18.93], [12.09, 13.84, 18.86], [14.8, 13.86, 18.87], [6.73, 10.32, 20.13], [12.1, 16.3, 20.15], [9.43, 10.3, 20.16], [12.11, 10.28, 20.17], [14.78, 12.71, 21.3], [12.12, 12.69, 21.32], [6.74, 12.74, 21.34], [9.39, 12.72, 21.37], [6.7, 9.13, 22.43], [12.13, 15.1, 22.43], [9.39, 9.12, 22.53], [12.12, 9.08, 22.52], [-2.02, 4.57, 11.81]]}, "run_times": ["search for forms and paths on the learned potential PET-MAD, 2 runs (251 atoms): 63 to 13,475 s each on 16 vCPUs (AMD EPYC 9755, Intel Xeon).", "r²SCAN relaxations of forms, paths and saddles in our DFT code, 32 runs (251 atoms): 12 to 219 s each on one H100.", "force constants on the learned potential PET-MAD, from which DFT's optimiser starts, 26 runs (251 atoms): 117 to 887 s each on 8 vCPUs (AMD EPYC, AMD EPYC 9755, Intel Xeon).", "search for forms and paths on the learned potential PET-MAD, 17 runs (95 to 251 atoms): 4 to 971 s each on 8 vCPUs (AMD EPYC, AMD EPYC 9755, Intel Xeon).", "r²SCAN single point, with a search for lower electronic states, in our DFT code, 9 runs (251 atoms): 59 to 79 s each on one H100.", "PBEsol stresses of the perfect crystal, for its lattice, in our DFT code (3 atoms): 6 s on 16 vCPUs (AMD EPYC).", "PBEsol single point, with a search for lower electronic states, in our DFT code, 3 runs (251 atoms): 30 to 35 s each on one H100.", "RPBE stresses of the perfect crystal, for its lattice, in our DFT code (3 atoms): 6 s on 16 vCPUs (AMD EPYC).", "RPBE single point, with a search for lower electronic states, in our DFT code, 3 runs (251 atoms): 32 to 39 s each on one H100.", "r²SCAN single point, with a search for lower electronic states, in our DFT code (252 atoms): 59 s on one H200.", "PBEsol single point, with a search for lower electronic states, in our DFT code (252 atoms): 736 s on 16 vCPUs (AMD EPYC).", "RPBE single point, with a search for lower electronic states, in our DFT code (252 atoms): 974 s on 16 vCPUs (AMD EPYC).", "r²SCAN relaxations of forms, paths and saddles in our DFT code, 3 runs (95 atoms): 166 to 440 s each on 8 vCPUs (AMD EPYC 9755, Intel Xeon).", "r²SCAN single point, with a search for lower electronic states, in our DFT code, 5 runs (95 to 96 atoms): 431 to 614 s each on 8 vCPUs (AMD EPYC, AMD EPYC 9755).", "PBEsol single point, with a search for lower electronic states, in our DFT code, 3 runs (95 to 96 atoms): 172 to 282 s each on 8 vCPUs (AMD EPYC, AMD EPYC 9755).", "RPBE single point, with a search for lower electronic states, in our DFT code, 3 runs (95 to 96 atoms): 176 to 235 s each on 8 vCPUs (AMD EPYC, AMD EPYC 9755)."]}